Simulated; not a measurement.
{"property": "binding of a point defect to a dislocation", "host": "GaN", "host_structure": "wurtzite", "dislocation": "perfect basal screw dislocation", "burgers_vector": "1/3⟨11-20⟩, 3.18 Å long", "line": "⟨11-20⟩", "form": "shuffle set, in the middle of a six-membered ring (rings as seen along the line)", "defect": "Fe in place of Ga", "series": ["Substitutes for Ga, and its vacancy, at the perfect basal screw dislocation (shuffle set) in GaN, by defect", "Fe in place of Ga at the dislocations of GaN, by dislocation"], "definition": "The defect's energy in the perfect crystal less that at its best place found at the core, each over the same cell without it, so that a positive value means attraction. The defect is defined by the atoms added and removed, and may take any shape. The main value has the Fermi level at the middle of each method's own gap, and on each side the charge that HSE06 makes stable there, among those found. The cores' own bands keep their filling.", "cell": "A periodic cell of 576 atoms, 12.7 Å long along the line, has two straight dislocations of opposite sign. Each lies 16 Å from the nearest other, and the cell was strained to cancel its mean stress, except along the line. They were begun undissociated, and the cell is too small for widely split partials. One dislocation takes the defect.", "method": "Plane-wave PAW DFT in our DFT code, at 0 K, with no vibrations or spin–orbit coupling. Every run has a cutoff of 330 eV (the middle of its fade, and below the program's default for many elements) and Gaussian smearing of 0.01 eV. r²SCAN relaxed the structures, at its own lattice. The values in HSE06 and a dielectric-dependent r²SCAN hybrid (18.4% exact exchange, which is 1/ε∞ in r²SCAN) are single points on those. Each supercell's energy follows our DFT code's search for lower electronic states, magnetic ones included. The reference is a perfect supercell of 576 atoms with the same length along the line. Forces are under 0.02 eV/Å, at the k-point (¼, ¼, ¼). Charged cells have Kumagai and Oba's correction, with r²SCAN's static permittivity (a mean of 9.9), and the two cells are aligned by the potential at the atoms farthest from the cores. A charge counts only where our own test finds its carriers bound to the defect, and not spread through the cell or along a core. A carrier that only a hybrid's own relaxation would trap is missed.", "search": "At the core the learned potential PET-OMat made 57 relaxations, from unlike sites and from random leaps. At each charge of the main search another learned potential relaxed 34 starts. DFT relaxed 10 structures: the lowest of those and some sites picked for their strain or bonding, and at other charges its own lowest. The perfect crystal was searched likewise, with 3 in DFT.", "known_errors": "This kind of calculation missed its small check against measurements. In Si, r²SCAN binds neutral O 44% and neutral B 90% more strongly than measured, and neutral Au 53% more weakly, though measurements average over sites. A weaker check of sites, mostly against images of nitride alloys, passed with 9 of 10: in eight cases in GaN, AlN and diamond (four from one experiment) r²SCAN puts the solute on the observed side of the core, as its size alone would, and in GaN it picks the dislocation that gathers more Al, but not the one that gathers more Mg. Binding energies in other hosts, and the charge levels, are unchecked. In 15 repeats, a cell with 1.8 times the atoms changed r²SCAN's binding by 0.025 eV (3%) on average, and by up to 0.08 eV (20%) for a charged dopant in GaAs. In 5, a longer line changed it by 0.016 eV (1%) on average. In 29 random cases, two searches from different seeds, one twice as wide and neither with exchanges of atoms, gave main values within 0.05 eV in 25. For a vacancy and an interstitial in SiC they differed by 0.6 and 0.7 eV (19 and 66%). In 6 cases the energy at some charge differed by over 0.1 eV, so the other charges and the levels are less sure. On 67 bindings in 14 semiconductors, r²SCAN in VASP differed by 0.024 eV (2%) on average, and at most by 0.18 eV (43%), for Cu in InP. That leaves out five in which VASP ended in another spin state, and those in which it gave no value. In 58 tests of r²SCAN, PBEsol and RPBE on small cells, these settings gave forces within 0.5% of those at 600 eV with the default cores.", "charge": {"at_the_core": 0, "in_the_perfect_crystal": 0}, "binding_energy_eV": {"r²SCAN": 0.44, "HSE06": 0.4, "dielectric-dependent r²SCAN hybrid": 0.41}, "agreement": "All find attraction. They span 0.04 eV, or 10% of their mean size.", "by_charge": {"+1": {"r²SCAN at the core": "4 N at 1.80–2.10 Å, 4.0 μB", "r²SCAN in the perfect crystal": "4 N at 1.92–1.94 Å, 4.0 μB", "binding_eV": {"r²SCAN": 0.8, "HSE06": 0.87}}, "0": {"r²SCAN at the core": "4 N at 1.91–2.13 Å, 5.0 μB", "r²SCAN in the perfect crystal": "4 N at 1.97 Å, 5.0 μB", "binding_eV": {"r²SCAN": 0.44, "HSE06": 0.4}}, "−1": {"r²SCAN at the core": "4 N at 2.04–2.16 Å, 4.0 μB", "r²SCAN in the perfect crystal": "4 N at 2.02–2.05 Å, 4.0 μB, and metastable, as freeing carriers to a band gains 0.11 eV"}}, "charge_levels": {"about": "Transitions between the charges that count, in eV above the perfect crystal's valence edge, so with no shallow, hydrogen-like ones. HSE06 has only the charges that r²SCAN makes stable in or near its gap, at the core or in the crystal. The core's are given only within the window in which the clean core stays neutral, as judged by the clean array's bands and by opening a bond to trap two carriers, with like trials of one. Here it's narrowed by a deeper trap, which separate runs found by relaxing a guest's charged form without the guest.", "r²SCAN": {"crystal's_gap": 2.37, "in_the_perfect_crystal": "none found", "window": [0.16, 2.15], "at_the_core": {"+1/0": 0.35, "0/−1": 1.86}, "binding_eV_with_the_Fermi_level_at_the_window's_ends": [0.62, 0.73]}, "HSE06": {"crystal's_gap": 3.21, "in_the_perfect_crystal": {"0/−1": 2.73}, "window": [0.24, 2.98], "at_the_core": {"+1/0": 0.4, "0/−1": 2.13}, "binding_eV_with_the_Fermi_level_at_the_window's_ends": [0.57, 1.0]}}, "by_place": {"about": "r²SCAN's binding at each unlike place that it relaxed, with the charge 0 there and in the perfect crystal.", "columns": ["x from the core's middle (Å)", "y", "the clean site's volume (% over the crystal's)", "nearest atoms", "binding (eV)"], "rows": [[-0.8, 1.7, 2.1, "4 N at 1.91–2.13 Å", 0.44], [-1.8, -0.8, 0.2, "4 N at 1.91–2.15 Å", 0.38], [1.0, -0.8, 2.1, "4 N at 2.00–2.07 Å", 0.3], [1.9, 1.8, -0.8, "4 N at 1.97–1.99 Å", 0.27], [7.5, -8.6, 0.0, "4 N at 1.97 Å", 0.01, "between the dislocations"]]}, "structures_in_r²SCAN": {"about": "Of the main states. Atoms are given in Å from the guest, with z along the line, and at the core y normal to (0001). The crystal's nearest neighbours are 1.95 Å apart. A Löwdin charge depends on its basis, and suits only a comparison of the two places.", "clean_core": {"period_ang": 3.18, "in_6.37_ang_of_line": {"rings_of_3_4_5_or_7_atoms": {}, "atoms_without_their_four_usual_neighbours": {}}, "shortest_and_longest_bonds_ang": {"Ga–N": [1.9, 2.14]}, "least_and_greatest_bond_angle_deg": [91, 130]}, "at_the_core": {"ang_from_the_core's_middle": 1.9, "clean_site's_Voronoi_volume_percent_over_the_crystal's": 2.1, "clean_site's_neighbours": {"N": 4}, "electron's_potential_energy_at_the_clean_site_over_the_far_atoms'_eV": -0.28, "nearest_atoms": "4 N at 1.91–2.13 Å", "ang_off_its_site": 0.06, "host_atoms_that_moved_over_0.3_bonds": 0, "Lowdin_charge_e": 1.54, "moment_added_to_the_cell_muB": 5.0, "guest's_Hirshfeld_moment_muB": 3.86, "atoms": ["Fe 0.00 0.00 0.00", "N -1.03 -0.61 -1.49", "N -0.03 1.97 -0.11", "N 1.77 -0.63 -0.77", "N -1.08 -0.66 1.72", "Ga -0.97 -2.52 -0.76", "Ga 2.73 0.03 0.85", "N 1.75 -0.63 2.44", "Ga -2.83 0.06 -1.30", "Ga -0.04 0.02 3.15", "Ga -0.97 2.60 1.50", "Ga 1.81 2.61 -0.46", "Ga -0.01 0.04 -3.22", "Ga -0.97 2.62 -1.68", "N 0.05 -3.19 0.97", "Ga -2.85 0.04 1.88", "Ga 1.82 -2.56 -1.46"]}, "in_the_perfect_crystal": {"nearest_atoms": "4 N at 1.97 Å", "ang_off_its_site": 0.0, "host_atoms_that_moved_over_0.3_bonds": 0, "Lowdin_charge_e": 1.57, "moment_added_to_the_cell_muB": 5.0, "guest's_Hirshfeld_moment_muB": 3.91, "relaxation_volume_from_the_cell's_pressure_ang3": 0.9, "atoms": ["Fe 0.00 0.00 0.00", "N -0.93 -0.64 1.61", "N -0.93 -0.64 -1.61", "N 1.86 -0.64 0.00", "N 0.00 1.97 0.00", "Ga 1.84 -2.59 0.00", "Ga -0.92 -2.59 -1.59", "Ga -0.92 -2.59 1.59", "Ga -0.92 2.60 1.59", "Ga -0.92 2.60 -1.59", "Ga 1.84 2.60 0.00", "Ga 0.00 0.00 3.19", "Ga 0.00 0.00 -3.19", "Ga -2.76 0.00 1.59", "Ga 2.76 0.00 1.59", "Ga 2.76 0.00 -1.59", "Ga -2.76 0.00 -1.59", "N 0.00 -3.23 0.00"]}}, "run_times": ["r²SCAN relaxation of the host alone in the dipole's cell, with a search for lower electronic states, in our DFT code (576 atoms): 417 s on 32 vCPUs (AMD EPYC).", "a search of a defect's sites and shapes, with the learned potential PET-OMat, 2 runs (576 atoms): 233 to 245 s each on 16 vCPUs (AMD EPYC, Intel Xeon).", "r²SCAN relaxation of the defect in the dipole's cell, with a search for lower electronic states, in our DFT code, 10 runs (576 atoms): 64 to 144 s each on one H100.", "relaxations with a learned potential, and not DFT, 6 runs (576 atoms): 3 to 7 s each on one shared H100.", "HSE06 single point of the defect in the dipole's cell, with a search for lower electronic states, in our DFT code, 3 runs (576 atoms): 142 to 217 s each on one H100.", "HSE06 single point of the host alone in the dipole's cell, with a search for lower electronic states, in our DFT code (576 atoms): 57 s on one H200.", "r²SCAN relaxation of carriers that the clean core traps, in the dipole's cell, with a search for lower electronic states, in our DFT code, 4 runs (576 atoms): 450 to 2,179 s each on 32 vCPUs (AMD EPYC, Intel Xeon).", "dielectric-dependent r²SCAN hybrid single point of the defect in the dipole's cell, with a search for lower electronic states, in our DFT code (576 atoms): 160 s on one H100.", "dielectric-dependent r²SCAN hybrid single point of the host alone in the dipole's cell, with a search for lower electronic states, in our DFT code (576 atoms): 71 s on one H200.", "r²SCAN relaxation of the host alone in the perfect supercell, with a search for lower electronic states, in our DFT code (576 atoms): 513 s on 32 vCPUs (AMD EPYC).", "r²SCAN relaxation of the defect in the perfect supercell, with a search for lower electronic states, in our DFT code, 3 runs (576 atoms): 65 to 88 s each on one H100.", "HSE06 single point of the defect in the perfect supercell, with a search for lower electronic states, in our DFT code, 3 runs (576 atoms): 101 to 342 s each on one H100.", "HSE06 single point of the host alone in the perfect supercell, with a search for lower electronic states, in our DFT code (576 atoms): 57 s on one H200.", "dielectric-dependent r²SCAN hybrid single point of the defect in the perfect supercell, with a search for lower electronic states, in our DFT code (576 atoms): 165 s on one H100.", "dielectric-dependent r²SCAN hybrid single point of the host alone in the perfect supercell, with a search for lower electronic states, in our DFT code (576 atoms): 70 s on one H200."]}